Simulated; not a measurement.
{"formula": "Ag2CuF6", "space_group": "P2_1/c", "property": "orbital make-up of the electronic states", "method": {"name": "r²SCAN+U (U = 3 eV on Cu), with Löwdin's projections of the states", "program": "our DFT code", "known_error": "In our tests on eleven compounds of Cr to Ni, VASP's U, which acts on other orbitals than our DFT code's, gave the d states 1 to 9 points more of the valence edge, in one made the lowest empty state another band's, and moved the d states' centre up by up to 0.4 eV and the anion's p down by up to 0.6 in the five where those were compared, while another choice of orbitals often changes a share by 10 to 60% of itself."}, "notes": ["Our DFT code projects the states on free atoms' orbitals, made orthogonal by Löwdin's method, and our own script averages over energy, so counts and shares are approximate.", "A shell's centre is the mean energy of the middle 80% of its filled states, over all its element's atoms, and its marks are the means around their 10% and 90% points. Its count includes its share of the bonds, so a formally empty shell has one too.", "What a shell has below the lowest energy that is counted, as in the 2s bands of N, O and F, is left out, so its count can be short.", "Energies are from the valence-band top, and states are counted down to −12 eV. A shell may have gaps between its marks, so its centre is a mean and needn't be a level. Weight in a distant band can pull a mark far out, and the centre too.", "The U lowers the filled states of the shell that it acts on and raises the empty ones, so these figures depend on its size.", "The shares of the highest filled and the lowest empty state are means over any states that are degenerate with them. Those within 0.3 eV can differ, since a flatter band nearby can outweigh that state.", "The rest of the states lies in shells that aren't named, such as most elements' outer s, or in no orbital, as between the atoms. Most metals' empty p shells aren't projected on, so their neighbours' counts and shares take in part of that weight.", "The remaining notes are on the crystal's structure and ground state.", "r²SCAN+U can choose the wrong magnetic order, or give one to a crystal that really has none.", "Where Cu is beyond divalent, the gap and the moments can be false: r²SCAN with a U gave both to LaCuO₃, whose films are paramagnetic metals (Wang et al., arXiv:2504.07369, 2025)."], "caution": "The crystal's structure or ground state is in some doubt; see the notes after the results.", "structure": {"cell": {"a": 5.602, "b": 4.974, "c": 10.413, "beta": 114.25}, "sites": [["Ag", "4e", 0.3164, 0.0264, 0.8186], ["Cu", "2a", 0, 0, 0], ["F", "4e", -0.0138, 0.7268, 0.6471], ["F", "4e", 0.2646, 0.7082, 0.4752], ["F", "4e", 0.3632, 0.1986, 0.1801]], "relaxed_in": "r²SCAN+U (U = 3 eV on Cu)", "starting_structure": "a calculated one from the Alexandria database"}, "values": {"filled_shells": {"Ag 4d": {"electrons_per_atom": 9.3, "centre_eV": -2.29, "lower_mark_eV": -5.0, "upper_mark_eV": -0.6}, "Cu 3d": {"electrons_per_atom": 9.1, "centre_eV": -3.0, "lower_mark_eV": -5.5, "upper_mark_eV": -1.1}, "F 2p": {"electrons_per_atom": 5.7, "centre_eV": -3.27, "lower_mark_eV": -5.3, "upper_mark_eV": -1.0}}, "shares_within_0.3_eV_of_the_valence_band_top_percent": {"Ag 4d": 47, "F 2p": 45, "Cu 3d": 6, "the rest": 2}, "shares_within_0.3_eV_of_the_conduction_band_bottom_percent": {"Ag 4d": 58, "F 2p": 39, "Cu 3d": 1, "the rest": 2}, "shares_of_the_highest_filled_state_percent": {"F 2p": 47, "Ag 4d": 47, "Cu 3d": 4, "the rest": 2}, "shares_of_the_lowest_empty_state_percent": {"Ag 4d": 59, "F 2p": 37, "Cu 3d": 1, "the rest": 3}}, "ground_state": {"method": "r²SCAN+U", "program": "our DFT code", "energy_above_hull_meV_per_atom": 57, "magnetic_order": "antiferromagnetic"}, "notes_on_the_results": {"notes": ["The remaining notes are on the crystal's structure and ground state.", "Another structure of this formula, one from OQMD in space group P4_2/mnm, lies 13 meV per atom below the crystal.", "In its magnetic order, a distortion shifts atoms by up to 0.01 Å, which is averaged out in the structure that is given.", "The electrons with a U may settle in several states, and this is the lowest that a search found in this cell.", "The crystal has moments on Ag, which has no U, and in our tests on such compounds the gap in r²SCAN+U was typically a third of HSE06's."]}, "run_times": {"this_property": ["Our DFT code, r²SCAN+U single point with density of states (36 atoms, 45 k-points, 396-point k-mesh for the density of states, spin-polarised): 3.8 min on 16 vCPUs (AMD EPYC)."]}}